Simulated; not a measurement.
{"formula": "RhAu2In2Bi2", "space_group": "C2/m", "property": "optical response and colour of a metal", "method": {"name": "r²SCAN", "program": "dft", "known_error": "In our tests on 21 metals, its reflectance near 633 nm missed the measured one by 4 percentage points in the median, but by 19 to 28 in copper, TiN and AuAl₂, and in an earlier test by 38 in VN."}, "notes": ["The spectrum is that of independent particles, without local fields or spin–orbit coupling. The free electrons' damping isn't calculated, but taken as 0.1 eV. The transitions between bands are smeared by 0.1 eV, and their lifetimes, which would smooth peaks and dips, are left out.", "A reflectance is a flat surface's at normal incidence, and the colour is that of its mirror reflection in daylight. They and ε are means over polarisations. The film is free-standing and has that mean ε, and the sunlight is AM1.5G. The sphere is far smaller than the wavelength, and a value for a range is a mean over photon energy.", "r²SCAN puts the filled d bands of Au too high, so any transitions from them begin too low, in a true metal by some tenths of an eV.", "The lowest plasmon is taken as the first energy at which ε₁ rises through zero with an ε₂ under 2, or under 5 if that zero is sharp. The strongest peak of energy loss can lie far higher. Over 8 eV ε₁ often grazes zero, so the plasmon can be many eV wide, and another zero could have counted. Its energy hasn't been tested against measurement."], "structure": {"cell": {"a": 13.425, "b": 4.223, "c": 6.884, "beta": 120.86}, "sites": [["Rh", "2a", 0, 0, 0], ["Au", "4i", 0.2494, 0, 0.2438], ["In", "4i", 0.3864, 0, 0.0437], ["Bi", "4i", 0.1066, 0, 0.4627]], "relaxed_in": "r²SCAN", "starting_structure": "a calculated one from the Alexandria database"}, "values": {"unscreened_plasma_energy_of_free_electrons_eV": 4.43, "least_unscreened_plasma_energy_over_polarisations_eV": 3.72, "polarisation_of_plasmon_and_onset": "in the direction in which the crystal conducts best", "lowest_plasmon_eV": 10.3, "interband_onset_eV": null, "reflectance_percent": {"450 nm": 63, "550 nm": 64, "633 nm": 63, "650 nm": 63}, "permittivity_at_633_nm": {"ε1": -4.5, "ε2": 25}, "interband_ε2": {"0.5 eV": 72, "0.75 eV": 62, "1 eV": 45, "1.25 eV": 39, "1.5 eV": 33, "2 eV": 25, "3 eV": 13, "5 eV": 4.7}, "plasmonic_quality_−ε1/ε2_at_633_nm": 0.18, "colour_CIELAB": {"L*": 84, "a*": -1, "b*": 0, "C*": 1}, "sunlight_absorbed_by_an_opaque_piece_percent": 34, "daylight_through_a_10_nm_film_percent": 17, "width_of_hyperbolic_range_eV": 0.0, "absorption_of_a_small_sphere_in_water_um2_per_um3": {"400 to 700 nm": 13, "700 to 1350 nm": 3.7}, "mean_interband_ε2_from_800_to_2500_nm": 49}, "ground_state": {"method": "r²SCAN", "program": "dft", "energy_above_hull_meV_per_atom": 46, "magnetic_order": "none"}, "notes_on_the_results": {"notes": ["The free electrons' plasma energy is 4.43 eV (5.3 along b, 4.1 at 6° from a and 3.7 nearly perpendicular to the ab plane). The plasmon is given for light polarised in the direction in which the crystal conducts best. With the transitions between bands, the lowest plasmon lies at 10.30 eV, where that polarisation's ε₁ rises through zero and ε₂, with the free electrons' part, is 1.4.", "For light polarised in the direction in which the crystal conducts best, the ε₂ of the transitions between bands is already over 1 at 0.3 eV, the lowest energy that is looked at, so no onset is given. A clear window, in which it stays under 1 just above the plasmon, is looked for only where the plasmon lies under 5 eV.", "At 633 nm, by axis, ε is −11 + 22i along b, −10 + 21i at 28° from a and 7.2 + 31i at 59° from c. Depending on the polarisation, the reflectance runs from 58 to 66%, a contrast of 8 points.", "The absorption of a small sphere of it in water has no strong, clear peak between 0.5 and 5 eV, but rises to 108 μm² per μm³ by 5 eV. The sphere's plasmon needs ε₁ near −3.5 and a small ε₂.", "From 0.38 eV to 2.17 eV, ε₁ is negative for one polarisation and positive for another. But to count as hyperbolic it has to be larger in size than ε₂ in both, and no such range is 0.05 eV wide. Within that stretch it comes nearest at 1.08 eV, where ε is −20 + 57i at 26° from a and 11 + 34i at 57° from c."]}, "run_times": {"this_property": ["r²SCAN single point with independent-particle optics (7 atoms, 384 k-points, 111 bands, k·p interpolation between the k-points): 2.5 min on 4 vCPUs (AMD EPYC)."]}}